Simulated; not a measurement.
{"formula": "LiMg2ReH6", "space_group": "R-3m", "property": "band gap", "method": {"name": "HSE06, without phonons or spin–orbit coupling, but for the values that name the coupling", "program": "dft", "known_error": "In our tests on 150 semiconductors to which it gave 1 to 4 eV, HSE06 missed the measured gap by 0.3 eV on average, and was up to about 1 eV too narrow in ionic ones."}, "notes": ["HSE06's band edges were sought on its k-mesh, at points where the ground state's bands lie at or near their edges, and where its own levels pointed to a narrower gap. So a place that symmetry doesn't fix is usually taken from those bands, and is only rough.", "The change that spin–orbit coupling makes to the gap is from HSE06 made self-consistent with it.", "In our tests on 16 gaps under 4 eV, HSE06 with the coupling was 0.2 eV narrower than measured on average, and it can be 1 eV narrower in an ionic crystal.", "Coordinates of k are in the reciprocal axes of the conventional cell."], "values": {"band_gap_eV": 3.07, "gap_type": "indirect, but nearly direct", "valence_top_at": "zone-boundary point k = (0.5, 0, 0.5)", "conduction_bottom_at": "near k = (0.24, 0.24, 0)", "least_direct_gap_eV": 3.1, "least_direct_gap_at": "zone-boundary point k = (0, 0.5, 1)", "band_gap_with_spin_orbit_eV": 2.96, "least_direct_gap_with_spin_orbit_eV": 2.99}, "structure": {"cell": {"a": 4.76, "c": 29.727}, "sites": [["Li", "6c", 0, 0, 0.0861], ["Mg", "6c", 0, 0, 0.186], ["Mg", "6c", 0, 0, 0.3526], ["Re", "3a", 0, 0, 0], ["Re", "3b", 0, 0, 0.5], ["H", "18h", 0.1619, 0.8381, 0.5377], ["H", "18h", 0.1643, 0.8357, 0.9627]], "relaxed_in": "r²SCAN", "starting_structure": "a calculated one from the Alexandria database"}, "ground_state": {"method": "r²SCAN", "program": "dft", "energy_above_hull_meV_per_atom": 62, "band_gap_eV": 2.55, "band_gap_with_spin_orbit_eV": 2.45, "magnetic_order": "none"}, "run_times": {"this_property": ["HSE06 single point with band energies, 2 runs (20 atoms, bands at 3 k-points): 13 s (25 k-points) and 25 s (50 k-points) on 16 vCPUs (Intel Xeon).", "HSE06+SOC single point with band energies (20 atoms, 25 k-points, bands at 3 k-points): 78 s on 16 vCPUs (Intel Xeon).", "Together these used 31 vCPU-minutes."]}}